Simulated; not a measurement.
{"formula": "SmVO4", "space_group": "I4_1/amd", "property": "band gap", "method": {"name": "HSE06, without phonons or spin–orbit coupling", "program": "our DFT code"}, "notes": ["Real 4f levels can lie within the gap, and absorb light below it.", "The remaining notes are on the crystal's structure and ground state.", "Sm is calculated as trivalent, with its 4f electrons held in the core, so their moment and levels are left out. Its PAW file is pslibrary's, regenerated with an added f projector that was set by agreement with VASP."], "structure": {"origin_choice": 2, "cell": {"a": 7.271, "c": 6.369}, "sites": [["Sm", "4a", 0, 0.75, 0.125], ["V", "4b", 0, 0.25, 0.375], ["O", "16h", 0, 0.069, 0.204]], "relaxed_in": "r²SCAN", "starting_structure": "a measured one from the Crystallography Open Database"}, "values": {"band_gap_eV": 4.51, "gap_type": "direct", "valence_top_at": "Γ", "conduction_bottom_at": "Γ", "least_direct_gap_eV": 4.51}, "ground_state": {"method": "r²SCAN", "program": "our DFT code", "energy_above_hull_meV_per_atom": 0, "band_gap_eV": 3.36, "magnetic_order_without_4f_moments": "none"}, "notes_on_the_results": {"on_the_method": {"known_error": "In our tests on 35 oxides of early transition metals to which it gave over 4 eV, HSE06's gap was always wider than the measured one, mostly an edge of absorption, by 1.0 eV on average."}}, "run_times": {"this_property": ["Our DFT code, HSE06 single point with band energies (12 atoms, 3×3×3 k-mesh, bands at 5 k-points): 27 s on 16 vCPUs (Intel Xeon)."]}}